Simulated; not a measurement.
{"formula": "Bi3GaS6", "space_group": "Cmc2_1", "property": "surface energy and band edges", "of": {"face": "(1 1 0)", "termination": "S, with Bi at 0.32 Å beneath it as cut"}, "method": {"name": "r²SCAN+rVV10 on a slab, with HSE06 for the band edges that are marked so", "program": "dft", "known_error": "In our tests on ten faces, ionisation energies were on average 0.4 eV off in HSE06 and 0.8 in r²SCAN, and up to 1.1 and 1.7 too low (MgO), and seven faces' affinities 0.3 and 0.4 eV off on average, and up to 0.9 and 1.2; the surface energy is untested."}, "notes": ["The band edges are the crystal's own, and leave out the face's states in the gap.", "The slab is bare and stoichiometric. A learned potential (PET-OMat) chose its cut and starting positions, from which r²SCAN+rVV10 relaxed it, with its middle held. A reconstruction may have been missed.", "The remaining notes are on the crystal's structure and ground state.", "Without spin–orbit coupling, the gap in r²SCAN+rVV10 of a compound of Pb, Bi or Po can be far wider than the real one, as it is in PbTe and Bi₂Te₃.", "With spin–orbit coupling a gap in r²SCAN+rVV10 is usually too narrow, so it needn't be nearer the real one than the gap without."], "caution": "Some of these results are doubtful; see the notes after them.", "values": {"surface_energy_J_per_m2": 0.41, "ionisation_energy_eV": 6.1, "electron_affinity_eV": 4.38, "ionisation_energy_hse06_eV": 6.36, "electron_affinity_hse06_eV": 4.22, "gap_at_face_eV": 1.53, "filled_surface_states_above_valence_top_eV": 0.2, "tensile_surface_stress_averaged_over_directions_N_per_m": 0.9, "outer_atoms_move_out_from_slab_middle_A": {"S": -0.07}}, "structure": {"cell": {"a": 10.984, "b": 13.597, "c": 6.538}, "sites": [["Bi", "4a", 0, 0.1019, 0], ["Bi", "8b", 0.1861, 0.3959, 0.0706], ["Ga", "4a", 0, 0.3022, 0.6146], ["S", "4a", 0, 0.2798, 0.2744], ["S", "4a", 0, 0.4553, 0.7572], ["S", "8b", 0.1608, 0.028, 0.2877], ["S", "8b", 0.1639, 0.2353, 0.7826]], "relaxed_in": "r²SCAN+rVV10", "starting_structure": "a calculated one from the Alexandria database", "slab": {"atoms": 60, "thickness_A": 25.6, "surface_cell": {"a": 6.54, "b": 8.74, "gamma": 90.0}}}, "ground_state": {"method": "r²SCAN+rVV10", "program": "dft", "energy_above_hull_meV_per_atom": 34, "magnetic_order": "none"}, "notes_on_the_results": {"notes": ["Relaxing moves S atoms by up to 1.0 Å, so the values are of a face that has rearranged, and may no longer end as it was cut.", "The surface stress isn't converged with thickness: a thinner slab gives 0.3 N/m.", "The cut breaks 10.5 Bi–S (2.89 to 3.00 Å) bonds per nm², besides 3.5 Bi–S (3.12 Å) contacts, for the two new faces together.", "The values leave out spin–orbit coupling, which takes the crystal's gap from 1.72 to 1.21 eV, and can move both band edges.", "Another cut of this face gives 0.43 J/m²."]}, "run_times": {"this_property": ["The learned potential PET-OMat, first guess at the structure, which DFT may not use (20 atoms): 13 s on 4 vCPUs (AMD EPYC).", "The learned potential PET-OMat, screening and relaxations of candidate slabs, 4 runs (at most 128 atoms): from 2.0 min (1 face) to 10 min (13 faces) on 16 vCPUs (AMD EPYC), summing to 19 min.", "r²SCAN+rVV10 relaxation in a fixed cell, 11 runs (cell with vacuum): from 24 s (40 atoms, 6 k-points, 5 steps) to 2.6 min (100 atoms, 3 k-points, 16 steps) on 16 vCPUs (AMD EPYC), summing to 9.9 min.", "r²SCAN+rVV10 relaxation in a fixed cell (60 atoms, 3 k-points, cell with vacuum, 8 steps): 3.2 min on 4 vCPUs (Intel Xeon Platinum 8488C).", "r²SCAN+rVV10 single point, 18 runs: from 11 s (40 atoms, 4 k-points, cell with vacuum) to 2.5 min (60 atoms, 49 k-points, cell with vacuum) on 16 vCPUs (AMD EPYC), summing to 12 min.", "r²SCAN+rVV10 single point, 6 runs: from 21 s (20 atoms, 48 k-points) to 47 s (40 atoms, 4 k-points, cell with vacuum) on 4 vCPUs, summing to 3.5 min.", "r²SCAN+rVV10 single point with band energies, 6 runs (cell with vacuum): from 65 s (60 atoms, 8 k-points, bands at 14 k-points) to 3.7 min (100 atoms, 8 k-points, bands at 14 k-points) on 16 vCPUs (AMD EPYC), summing to 11 min.", "r²SCAN+rVV10 single point with band energies, 2 runs (20 atoms, bands at 1 k-point): 18 s (16 k-points) and 25 s (36 k-points) on 4 vCPUs (AMD EPYC).", "HSE06 single point with band energies (20 atoms, 36 k-points, bands at 6 k-points): 45 s on 32 vCPUs (AMD EPYC).", "HSE06 single point, 5 runs (cell with vacuum): from 56 s (40 atoms, 4 k-points) to 2.0 min (60 atoms, 2 k-points) on 16 vCPUs (AMD EPYC), summing to 6.3 min.", "Together these used 16 vCPU-hours.", "These runs were for 7 cuts of its faces together."]}}